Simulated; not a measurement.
{"material": "amorphous Al₀.₇Zr₀.₃O₁N₀.₄₃ on GaN", "family": "amorphous insulators on GaN and silicon carbide", "design": {"channel": "GaN", "host": "Al", "guest": "Zr", "share": 0.3, "nitrogen": 0.3}, "what": "band alignment of amorphous Al₀.₇Zr₀.₃O₁N₀.₄₃ on GaN(0001)", "method": "The line-up is the mean of 10 stacks in r²SCAN, and the insulator's edges are the median of 6 vibrating cells in dielectric-dependent PBE0. All were quenched with the learned potential PET-MAD. The channel's edges are HSE06's, with spin–orbit coupling. The code is our DFT code, but for the channel's lattice and spin–orbit shift and the permittivity, which are VASP's. The interfaces are abrupt, with no interlayer. A stack has a gap if r²SCAN gives it over 0.3 eV at its one k-point. The others are averaged in, and the barriers are unsound if they are the majority. The optical permittivity is from r²SCAN in VASP.", "check_against_measurements": {"summary": "Barriers for holes were compared with 18 photoemission values from three groups, mostly of simple oxides on GaN. A change of insulator within one group's values was 0.63 eV off, against 1.03 eV for predicting no change, but among the metal oxides alone it was hardly better than predicting no change. Barriers for electrons failed the same check (1.6 eV off, no better than no change), and oxynitrides, the interface's own dipole and the other properties are unchecked.", "properties": {"barrier for holes": {"bar": "missed, with an error in a change of 0.63 eV, where 0.5 was allowed and predicting no change gives 1.03", "least_change_taken_as_resolved": "0.65 eV"}}, "failed": {"barrier for electrons": "an error in a change of 1.63 eV, against a bar of 0.50 and 1.60 for predicting no change"}}, "known_limit": "Against 12 measured cases on GaN and SiC, ten of this method's conduction edges were within about 0.8 eV, as often high as low. MgO's was about 3 eV too low, and that of an oxide of Al and Ti 1.5 eV too high. So a change in the barrier for electrons between insulators was no better than predicting none.", "caveats": ["By our own rule, a cell is partly crystallised if its cations' strongest Bragg peak is over half a perfect crystal's. Glassy ones have 0.15 to 0.4 of it, and some lie between.", "The hybrid's gaps of these glasses can miss those of real films by about 2 eV either way. Silica's is 9.9 eV against a measured 8.9 (Afanas'ev and Stesmans, 2000), and MgO's barriers on GaN are 2.3 eV for holes and 0.1 for electrons, against a measured 1.2 and 2.8 (Supardan and colleagues, 2019)."], "against_photoemission": "This very pair wasn't compared. In the check's Al₂O₃ on GaN, the insulator's conduction edge over the channel's valence edge is 0.13 eV above the median of 3 series of measurements (whose values span 0.8 eV), and the barrier for holes is within 0.1 eV of the median of 2 series of measurements (whose values span 0.8 eV). Nitrogen moves the valence edge, and this design may miss by another amount.", "percent_of_stacks_with_a_gap": 100.0, "channel_gap_ev": 3.154, "values": {"electron_barrier_ev": 1.495, "hole_barrier_ev": 0.349, "insulator_gap_ev": 4.998, "density_g_cm3": 3.844, "optical_permittivity": 3.913}, "standard_errors_of_sampling": {"electron_barrier_ev": 0.085, "hole_barrier_ev": 0.081, "insulator_gap_ev": 0.099, "density_g_cm3": 0.037, "optical_permittivity": 0.045}, "partly_crystallised_but_counted_with_the_rest": {"stacks": "0 of 10", "cells_of_the_glass": "0 of 6"}, "definitions": "The barrier for holes is the channel's valence edge less the insulator's, and that for electrons is the insulator's conduction edge less the channel's. By our own rule, the glass's valence edge passes over one filled level for every 20 anions, which in oxides usually puts it 0.2 to 0.7 eV under the highest, and with nitrogen can put it further. Its conduction edge passes over up to as many empty levels that are spread over fewer than ten atoms.", "run_times": ["r²SCAN and HSE06 on the channel's crystal in our DFT code (4 atoms): 11 s on 16 vCPUs (Intel Xeon).", "melt, quench and vibrations of the glass with PET-MAD, 6 runs (122 atoms): 2,554 to 2,665 s each on 4 vCPUs (AMD EPYC).", "r²SCAN relaxation of the glass in our DFT code, 6 runs (122 atoms): 115 to 336 s each on 16 vCPUs (AMD EPYC, Intel Xeon).", "levels of the glass in our DFT code, once with HSE06 and twice with dielectric-dependent PBE0, 6 runs (122 atoms): 195 to 319 s each on 16 vCPUs (AMD EPYC, Intel Xeon).", "melt and quench of the insulator on the channel with PET-MAD, 10 runs (305 atoms): 1,423 to 2,037 s each on 16 vCPUs (AMD EPYC).", "r²SCAN relaxation of the stack in our DFT code, 10 runs (395 atoms): 333 to 900 s each on 16 vCPUs (AMD EPYC, Intel Xeon)."]}